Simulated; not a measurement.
{"formula": "ZnInGaO4", "space_group": "R3m", "property": "a dopant's or impurity's charge states, levels and formation energy", "of": {"defect": "Co on Zn's site"}, "series": ["Guests on Zn's site in ZnInGaO4 (R3m)", "Co on Zn's site in different crystals"], "results": {"r²SCAN": {"method": {"name": "r²SCAN supercell at one k-point, searched from several starting structures in PBEsol, corrected for its size, and set against HSE06's band edges, with the energies of the states that are stable or nearly so from a larger supercell of 175 atoms", "program": "VASP 6.6.1 for the supercells and the alignment of the band edges, and our DFT code for the host's permittivities, gap in HSE06 and competing phases, with our own scripts for the search, the relaxations and the size correction", "known_error": "As it's run here, against 45 measured levels of 3d metals on a site (19 in Si or Ge), this method was 0.21 eV off on average, or 17% of the gap (101% at worst), and mostly too high, where guessing mid-gap is 24% off. Any that it didn't find in the gap (8) count as at its edge. That missed our pass mark, since it often mistook the change from one guest to another. As it's run here, 30 levels of 3d metals were 0.19 eV from measured ones on average, or 22% of their mean depth, and mostly too high. Any that it didn't find in the gap (1) count as at its edge. The tests of the method as it's run here weren't blind: the calculation, and our rules for which values count, were refined after results on those cases had been seen, though nothing was fitted to them. With earlier builds and no larger supercell, a blind test passed our mark on 28 levels of Ti to Cu, nearly all in tetrahedral semiconductors, whose depths were 0.18 eV from measured ones on average (21% of the mean depth), though both in gaps of over 3.5 eV were 0.8 eV too high. Formation energies were checked only for 8 interstitial 3d metals in Si, and were 0.43 eV (16%) from measured ones on average, and mostly too low.", "formation_energies": "They are VASP's, all lowered by 0.06 eV, which is our DFT code's difference from it on single points at a charge of +1, each with its own elements. That is because VASP's PAW files here are lighter."}, "values": {"host_band_gap_in_HSE06_eV": 3.03, "stable_charges": [2, 1, 0], "transition_levels": [{"charges": "+2/+1", "above_valence_band_eV": 0.83, "below_conduction_band_eV": 2.2}, {"charges": "+1/0", "above_valence_band_eV": 1.97, "below_conduction_band_eV": 1.05}], "formation_energy_with_fermi_level_at_valence_band_top_eV": {"+3": -2.42, "+2": -2.71, "+1": -1.88, "0": 0.1}, "formation_energy_with_fermi_level_in_mid_gap_eV": -0.37, "growth_for_these_energies": {"favours_the_defect": "most", "chemical_potentials_from_elements_at_0_K_eV": {"Co": 0.0, "Zn": -0.85}, "in_equilibrium_with": ["the phases into which the crystal would decompose, in its place", "elemental Co", "solid ZnCo₂O₄ from the Materials Project", "solid ZnO from the Materials Project"]}, "unpaired_electrons": {"+2": 5, "+1": 4, "0": 3}, "capture_of_a_carrier": {"charge_before": 0, "captures": "hole", "zero_phonon_line_eV": 1.97, "relaxation_energy_eV": 0.75, "mean_phonon_energy_meV": 62, "huang_rhys_factor": 12.2, "classical_barrier_to_nonradiative_capture_eV": 0.5, "emission_peak_if_radiative_eV": 1.22, "emission_width_at_300_K_eV": 0.56}}, "bader_charges": {"method": "Bader's partition of r²SCAN's density in our DFT code, on VASP's structures and spins, in units of e. They are usually much smaller than formal charges.", "by_the_cell's_charge": {"+2": {"guest": 1.77, "atom_that_it_replaces": 1.32, "nearest_neighbours": [{"element": "O", "count": 4, "mean_charge": -1.16, "in_the_perfect_crystal": -1.31}]}, "+1": {"guest": 1.64, "atom_that_it_replaces": 1.32, "nearest_neighbours": [{"element": "O", "count": 4, "mean_charge": -1.25, "in_the_perfect_crystal": -1.31}]}, "0": {"guest": 1.32, "atom_that_it_replaces": 1.32, "nearest_neighbours": [{"element": "O", "count": 5, "mean_charge": -1.31, "in_the_perfect_crystal": -1.31}]}}}, "second_code": {"method": "Our DFT code repeated the stable states in r²SCAN as single points on VASP's structures and spins, with its own PAW files and its own energies of the elements. It then searched each for a lower electronic state, with the spin free and the atoms held. The structures, the band edges, any change in a larger supercell and any hydrogen-like estimate are taken from the first calculation, so those aren't checked.", "levels_above_valence_band": {"(+2/+1)": {"VASP_eV": 0.83, "dft_eV": 0.87, "difference_as_percent_of_the_gap": 1.3}, "(+1/0)": {"VASP_eV": 1.97, "dft_eV": 2.02, "difference_as_percent_of_the_gap": 1.6}}, "formation_energy_from_the_elements_in_mid_gap": {"VASP_eV": 0.55, "dft_eV": 0.49, "difference_as_percent": -11.2}, "search_by_charge": {"+2": "It found no state more than 0.05 eV lower.", "+1": "It found no state more than 0.05 eV lower.", "0": "It found no state more than 0.05 eV lower."}}}, "HSE06": {"method": {"name": "HSE06 supercell at one k-point, with the atoms relaxed from where r²SCAN left them after a search in PBEsol, and also from where the other hybrid did, and corrected for its size, with r²SCAN's changes of energy in a larger supercell of 175 atoms", "program": "Our DFT code, after the semilocal runs in VASP 6.6.1, with our own scripts for the search, the relaxations and the size correction", "known_error": "As it's run here, against 45 measured levels of 3d metals on a site (19 in Si or Ge), this method was 0.18 eV off on average, or 16% of the gap (101% at worst), where guessing mid-gap is 24% off. Any that it didn't find in the gap (7) count as at its edge. That missed our pass mark, since it often mistook the change from one guest to another. As it's run here, 30 levels of 3d metals were 0.18 eV from measured ones on average, or 21% of their mean depth. Any that it didn't find in the gap (5) count as at its edge. The tests of the method as it's run here weren't blind: the calculation, and our rules for which values count, were refined after results on those cases had been seen, though nothing was fitted to them."}, "values": {"host_band_gap_eV": 3.06, "stable_charges": [2, 1, 0], "transition_levels": [{"charges": "+2/+1", "above_valence_band_eV": 0.16, "below_conduction_band_eV": 2.89}, {"charges": "+1/0", "above_valence_band_eV": 1.64, "below_conduction_band_eV": 1.42}], "capture_of_a_carrier": {"charge_before": 0, "captures": "hole", "zero_phonon_line_eV": 1.64, "relaxation_energy_eV": 1.0, "mean_phonon_energy_meV": 64, "huang_rhys_factor": 15.5, "classical_barrier_to_nonradiative_capture_eV": 0.1, "emission_peak_if_radiative_eV": null, "emission_width_at_300_K_eV": null}}}, "DD-RSH-CAM": {"method": {"name": "DD-RSH-CAM supercell at one k-point, with the atoms relaxed from where r²SCAN left them after a search in PBEsol, and corrected for its size, with r²SCAN's changes of energy in a larger supercell of 175 atoms", "program": "Our DFT code, after the semilocal runs in VASP 6.6.1, with our own scripts for the search, the relaxations and the size correction", "known_error": "As it's run here, against 42 measured levels of 3d metals on a site (19 in Si or Ge), this method was 0.23 eV off on average, or 19% of the gap (89% at worst), where guessing mid-gap is 24% off. Any that it didn't find in the gap (7) count as at its edge. That missed our pass mark, since it often mistook the change from one guest to another. It gave no value for 3 more. As it's run here, 27 levels of 3d metals were 0.44 eV from measured ones on average, or 51% of their mean depth. We count that as a miss. Any that it didn't find in the gap (7) count as at its edge. It gave no value for 3 more, which may be the harder ones. The tests of the method as it's run here weren't blind: the calculation, and our rules for which values count, were refined after results on those cases had been seen, though nothing was fitted to them."}, "values": {"host_band_gap_eV": 4.49, "stable_charges": [2, 1, 0], "further_charges_may_be_stable": true, "transition_levels": [{"charges": "+2/+1", "above_valence_band_eV": 1.07, "below_conduction_band_eV": 3.42}, {"charges": "+1/0", "above_valence_band_eV": 2.63, "below_conduction_band_eV": 1.86}], "capture_of_a_carrier": {"charge_before": 0, "captures": "hole", "zero_phonon_line_eV": 2.63, "relaxation_energy_eV": 1.21, "mean_phonon_energy_meV": 67, "huang_rhys_factor": 18.0, "classical_barrier_to_nonradiative_capture_eV": 0.41, "emission_peak_if_radiative_eV": 1.41, "emission_width_at_300_K_eV": 0.72}}}}, "agreement": "The functionals r²SCAN, HSE06 and DD-RSH-CAM agree that this defect can turn positive (a donor level), and that it is stable at a charge of +2, +1 and 0. A level counts here however deep it is, and needn't dope the crystal. Further charges may be stable in DD-RSH-CAM. Of the levels that can be compared, (+2/+1) differs most: r²SCAN, HSE06 and DD-RSH-CAM put it 27%, 5% and 24% of the way up their gaps, and differ by 22% of the gap. These results aren't independent: the hybrids start from r²SCAN's structures and spins, or from each other's, and try no other charge, and r²SCAN takes HSE06's band edges.", "formation_energy_from_the_elements_in_mid_gap": {"about": "The guest comes from its element at 0 K, and any atom that it replaces returns to its own, so no compound limits their chemical potentials. The Fermi level is in the middle of HSE06's gap, and each method has its own lowest charge there. The elements have r²SCAN's structures and magnetic orders in each method, but for weak moments and moves worth under 0.05 eV, and any change that r²SCAN found in a larger supercell is added in each. Unless it's noted otherwise, the r²SCAN and rev-vdW-DF2 values are VASP's, shifted by our DFT code's difference from it on single points in r²SCAN. The HSE06 value comes from the same code and supercells as its levels, with no dispersion forces. The rev-vdW-DF2 value comes from single points in VASP on r²SCAN's structures and spins, at each charge within 0.5 eV of the lowest in r²SCAN. HSE06's and rev-vdW-DF2's formation energies haven't been checked against measurements. HSE06's value rests on elemental Co, and a hybrid is poorly suited to a magnetic metal.", "r²SCAN": {"program": "VASP, shifted towards our DFT code", "charge": 1, "energy_eV": 0.49}, "HSE06": {"program": "our DFT code", "charge": 1, "energy_eV": -0.19, "by_charge_with_fermi_level_at_valence_band_top_eV": {"+2": -1.88, "+1": -1.72, "0": -0.08}}, "rev-vdW-DF2": {"program": "VASP, shifted towards our DFT code", "charge": 1, "energy_eV": 1.04}, "agreement": {"on_the_sign": "they disagree", "spread_eV": 1.23, "spread_as_percent_of_the_mean_size": 215}}, "explaining_quantities": {"about": "These are for the first supercell, and the charges that came out stable, except those whose energy is only an estimate. Each functional relaxes from the last one's structure, and stops once it's predicted to gain under 8 meV more (16 in r²SCAN, after its first step), so distances may be a few hundredths of an Å off its own minimum, or still the last one's. One k-point can split bonds that should be equal, by as much as 6% for a soft centre in a narrow gap, and so a splitting of that size doesn't show a real distortion. A guest's move off its site may be false too. Orbitals are Kohn–Sham ones at the supercell's one k-point, which misses the band edges, and count from that functional's own valence-band top with no correction for the cell's charge, so they aren't transition levels. The nearest atoms needn't all be bonded.", "host_band_edges_on_r²SCAN's_structure_with_the_mean_potentials_aligned": {"r²SCAN": {"valence_band_top_eV": 0.0, "conduction_band_bottom_eV": 1.76}, "HSE06": {"valence_band_top_eV": -0.96, "conduction_band_bottom_eV": 2.07}}, "host_static_permittivity_in_r²SCAN_principal_values": [9.4, 9.4, 13.0], "r²SCAN": {"moments_and_shares": "within VASP's atomic spheres", "nearest_atoms_of_the_replaced_atom_Å": {"O": [1.97, 1.99, 1.99, 1.99]}, "by_charge": {"+2": {"nearest_atoms_Å": {"O": [1.84, 1.84, 1.84, 1.85]}, "guest_off_its_site_Å": 0.02, "largest_move_of_a_host_atom_Å": 0.15, "the_cell's_moment_μB": 5, "moment_on_the_guest_μB": 3.16, "highest_filled_orbital": {"eV": -0.31, "percent_on_the_guest": 1}, "lowest_empty_orbital": {"eV": 0.41, "percent_on_the_guest": 69}}, "+1": {"nearest_atoms_Å": {"O": [1.88, 1.91, 1.91, 1.94, 2.32]}, "guest_off_its_site_Å": 0.1, "largest_move_of_a_host_atom_Å": 0.13, "the_cell's_moment_μB": 4, "moment_on_the_guest_μB": 3.01, "highest_filled_orbital": {"eV": 0.29, "percent_on_the_guest": 70}, "lowest_empty_orbital": {"eV": 1.12, "percent_on_the_guest": 81}}, "0": {"nearest_atoms_Å": {"O": [1.99, 1.99, 1.99, 2.01, 2.35]}, "guest_off_its_site_Å": 0.07, "largest_move_of_a_host_atom_Å": 0.1, "the_cell's_moment_μB": 3, "moment_on_the_guest_μB": 2.64, "highest_filled_orbital": {"eV": 1.64, "percent_on_the_guest": 89}, "lowest_empty_orbital": {"eV": 2.74, "percent_on_the_guest": 1}}}}, "HSE06": {"moments_and_shares": "Hirshfeld's and Voronoi's, in our DFT code", "nearest_atoms_of_the_replaced_atom_Å": {"O": [1.98, 2.0, 2.0, 2.0]}, "by_charge": {"+2": {"nearest_atoms_Å": {"O": [1.81, 1.81, 1.82, 1.82]}, "guest_off_its_site_Å": 0.02, "largest_move_of_a_host_atom_Å": 0.19, "the_cell's_moment_μB": 5, "moment_on_the_guest_μB": 3.33, "highest_filled_orbital": {"eV": -0.26, "percent_on_the_guest": 0}, "lowest_empty_orbital": {"eV": 2.1, "percent_on_the_guest": 69}}, "+1": {"nearest_atoms_Å": {"O": [1.86, 1.9, 1.9, 1.94, 2.32]}, "guest_off_its_site_Å": 0.1, "largest_move_of_a_host_atom_Å": 0.13, "the_cell's_moment_μB": 4, "moment_on_the_guest_μB": 3.15, "highest_filled_orbital": {"eV": -0.21, "percent_on_the_guest": 11}, "lowest_empty_orbital": {"eV": 3.06, "percent_on_the_guest": 80}}, "0": {"nearest_atoms_Å": {"O": [2.0, 2.0, 2.0, 2.02, 2.37]}, "guest_off_its_site_Å": 0.07, "largest_move_of_a_host_atom_Å": 0.08, "the_cell's_moment_μB": 3, "moment_on_the_guest_μB": 2.7, "highest_filled_orbital": {"eV": 0.92, "percent_on_the_guest": 75}, "lowest_empty_orbital": {"eV": 4.04, "percent_on_the_guest": 1}}}}, "DD-RSH-CAM": {"moments_and_shares": "Hirshfeld's and Voronoi's, in our DFT code", "nearest_atoms_of_the_replaced_atom_Å": {"O": [1.99, 2.0, 2.0, 2.0]}, "by_charge": {"+3": {"is_settled": false, "nearest_atoms_Å": {"O": [1.79, 1.79, 1.79, 1.83]}, "guest_off_its_site_Å": 0.01, "largest_move_of_a_host_atom_Å": 0.23, "the_cell's_moment_μB": 4, "moment_on_the_guest_μB": 3.61, "highest_filled_orbital": {"eV": -0.06, "percent_on_the_guest": 0}, "lowest_empty_orbital": {"eV": 3.75, "percent_on_the_guest": 0}}, "+2": {"nearest_atoms_Å": {"O": [1.83, 1.83, 1.91, 1.98, 2.26]}, "guest_off_its_site_Å": 0.15, "largest_move_of_a_host_atom_Å": 0.45, "the_cell's_moment_μB": 5, "moment_on_the_guest_μB": 3.4, "highest_filled_orbital": {"eV": -0.14, "percent_on_the_guest": 0}, "lowest_empty_orbital": {"eV": 3.87, "percent_on_the_guest": 3}}, "+1": {"nearest_atoms_Å": {"O": [1.86, 1.89, 1.89, 1.94, 2.32]}, "guest_off_its_site_Å": 0.1, "largest_move_of_a_host_atom_Å": 0.14, "the_cell's_moment_μB": 4, "moment_on_the_guest_μB": 3.4, "highest_filled_orbital": {"eV": -0.16, "percent_on_the_guest": 0}, "lowest_empty_orbital": {"eV": 5.44, "percent_on_the_guest": 3}}, "0": {"nearest_atoms_Å": {"O": [2.01, 2.01, 2.01, 2.04, 2.38]}, "guest_off_its_site_Å": 0.06, "largest_move_of_a_host_atom_Å": 0.08, "the_cell's_moment_μB": 3, "moment_on_the_guest_μB": 2.8, "highest_filled_orbital": {"eV": 0.29, "percent_on_the_guest": 45}, "lowest_empty_orbital": {"eV": 5.52, "percent_on_the_guest": 1}}}}}, "structure": {"host": {"relaxed_in": "r²SCAN", "relaxed_by": "our DFT code", "cell": {"a": 3.311, "c": 25.765}, "sites": [["Zn", "3a", 0, 0, 0], ["In", "3a", 0, 0, 0.2157], ["Ga", "3a", 0, 0, 0.4317], ["O", "3a", 0, 0, 0.0977], ["O", "3a", 0, 0, 0.3553], ["O", "3a", 0, 0, 0.5074], ["O", "3a", 0, 0, 0.9235]], "starting_structure": "a calculated one from the Materials Project"}, "defect_in_r²SCAN": {"supercell_vectors_Å": [[-4.966, -8.601, 0.0], [4.966, -8.601, 0.0], [-1.655, -4.779, 8.588]], "the_16_nearest_atoms_from_the_guest_by_charge_Å": {"+2": [["O", -0.01, 1.79, 0.45], ["O", -1.55, -0.88, 0.45], ["O", 0.01, -0.01, -1.84], ["O", 1.55, -0.89, 0.47], ["O", 0.0, 0.0, 2.39], ["Ga", 0.0, 1.9, 2.58], ["Ga", -1.65, -0.95, 2.58], ["Ga", 1.65, -0.95, 2.58], ["Zn", 1.64, -2.9, -0.03], ["Zn", 3.33, 0.02, -0.04], ["Zn", 1.69, 2.88, 0.0], ["Zn", -1.65, -2.9, 0.0], ["Zn", -1.7, 2.89, -0.03], ["Zn", -3.36, 0.03, -0.03], ["In", 0.0, 1.94, -3.04], ["In", -1.68, -0.97, -3.04]], "+1": [["O", 1.59, -0.91, 0.42], ["O", -1.64, -0.87, 0.44], ["O", -0.06, 1.86, 0.44], ["O", -0.01, 0.01, -1.94], ["O", -0.02, 0.01, 2.32], ["Ga", 1.64, -0.94, 2.48], ["Ga", -1.68, -0.93, 2.48], ["Ga", -0.03, 1.93, 2.48], ["Zn", 1.62, -2.88, -0.11], ["Zn", 3.31, 0.04, -0.11], ["Zn", -1.68, -2.86, -0.07], ["Zn", 1.63, 2.89, -0.07], ["Zn", -3.37, 0.04, -0.1], ["Zn", -1.71, 2.9, -0.1], ["In", -1.68, -0.94, -3.09], ["In", -0.02, 1.94, -3.09]], "0": [["O", -0.01, 1.93, 0.49], ["O", -1.68, -0.96, 0.49], ["O", 1.67, -0.97, 0.49], ["O", -0.01, 0.01, -2.01], ["O", 0.0, 0.0, 2.35], ["Ga", 1.66, -0.96, 2.46], ["Ga", -1.66, -0.96, 2.46], ["Ga", 0.0, 1.92, 2.46], ["Zn", 1.66, 2.87, -0.06], ["Zn", -1.65, -2.87, -0.07], ["Zn", -1.66, 2.87, -0.08], ["Zn", 3.31, 0.0, -0.08], ["Zn", 1.65, -2.87, -0.08], ["Zn", -3.31, 0.0, -0.08], ["In", 1.65, -0.95, -3.08], ["In", -1.66, -0.95, -3.09]]}}}, "notes": {"on all the methods": ["Charges from +3 to −1 were calculated, in a supercell of 63 atoms whose images lie 9.9 Å apart. There, at one mean-value k-point, away from Γ, VASP relaxed 48 defect structures with PBEsol, and then, with r²SCAN, the best at each charge that the defect held. A relaxation stops, often at its first step in the second functional, once it is predicted to gain under 4 meV more in the first or 8 meV in the second (16 after its first step), and that gain is counted. One that runs out of steps may have up to 50 meV left. The size correction (after Kumagai and Oba) uses a static permittivity of 9.4 to 13.0 by axis. Of the structures in PBEsol, 16 began from random distortions, at charges of +3, +2, +1 and 0. Where PBEsol left other forms near the best there, the lowest few were relaxed in r²SCAN too. Last, four in PBEsol began from the best structure of a nearby charge. That stage found no clearly lower state that is counted.", "Only the nearest neighbours are listed, so longer bonds may be left out.", "Every value leaves out spin–orbit coupling, which in r²SCAN narrows the host's gap by 0.02 eV (1%).", "The host was relaxed with its symmetry kept. On a coarser k-mesh that both codes took, VASP's gap with the supercell's PAW files differs from our DFT code's in HSE06 by −0.051 eV (−1.7%), and in DD-RSH-CAM by −0.065 eV (−1.5%). The conduction-band bottom is set by our DFT code's gap, so depths below it from VASP's cells would change by as much against VASP's own.", "DD-RSH-CAM's share of exact exchange comes from the electronic permittivity in r²SCAN, and wasn't made self-consistent. Fitted to the screening in the random-phase approximation on r²SCAN's bands, its inverse range is 1.45 Å⁻¹.", "The search can still miss a lower structure. In 91 settled defects of a random sample, twelve further random starting structures at each charge that they held lowered the least energy at some Fermi level by over 0.1 eV in 11, in r²SCAN's first supercell. The median of those falls was 0.4 eV (17% of the gap), and the largest 1.9 eV. Counting unstable charges too, 27 of 424 states fell by over 0.1 eV. This record's values include no such further random structures.", "To scale any error here, 0.1 eV is 3.3% of this crystal's gap in HSE06. The tests and other runs of ours that the methods' notes cite mostly used earlier builds of the programs."], "on r²SCAN": ["Aligned by the mean electrostatic potential, HSE06's valence-band top lies 0.96 eV below r²SCAN's, and its conduction-band bottom 0.32 eV above r²SCAN's, whose gap is 1.76 eV with the supercell's settings. Unless it is said below, a deep level stays put while those edges move, so its depth changes by that edge's shift.", "With r²SCAN, VASP also relaxed the states that are stable or nearly so in a larger supercell, of 175 atoms whose images lie 12.8 Å apart, and corrected them likewise. That changed their energies by −0.04 eV at +2, 0.00 eV at +1 and 0.00 eV at 0. One more state was run in that cell, but at a charge of +3, a carrier that was held in the first cell didn't stay localised there by our test, which can be too strict, so its energy is less sure. The results include those changes, while the structures and the relaxation that follows a capture are the first cell's. Any other charge takes the change of the nearest one that was repeated. Counting from the valence-band top, the first cell alone gave (+2/+1) at 0.79 eV; (+1/0) at 1.98 eV.", "At a charge of +1, with four unpaired electrons and 78% of the atoms' spin on one Co, it has 4 O at 1.88 to 1.94 Å, where Zn had 4 O at 1.99 Å. At a charge of 0, with three unpaired electrons and 90% of the atoms' spin on one Co, it has 5 O at 1.99 to 2.35 Å, where Zn had 5 O at 1.97 to 2.52 Å. At a charge of +2, with five unpaired electrons and 66% of the atoms' spin on one Co, it has 4 O at 1.85 Å, where Zn had 4 O at 1.99 Å.", "These energies put the crystal 22 meV per atom above its competing phases of other formulas, which is within the functional's error, so it is taken as level with them, which narrows the chemical potentials' range or fixes them.", "At a charge of 0 the defect can capture a hole from the valence-band top, which frees 1.97 eV. The atoms then move, by 1.4 amu^½ Å in mass-weighted distance, and give 0.75 eV to phonons, so the emission peaks at 1.22 eV. Of that relaxation, 0.32 eV is the correction for the cell's size, mostly for the ions' polarisation beyond it. The motion and its forces are only those within the cell. By the forces that set off that motion, the phonons' mean energy is 62 meV, and so the Huang–Rhys factor is 12. That makes the band 0.51 eV wide at half its height in the cold, and 0.56 eV at 300 K. The two states' parabolas cross 0.50 eV up, which is the classical barrier to capture without light. Any error in HSE06's gap passes into these energies. Stiff modes rule the phonons' mean energy, so the Huang–Rhys factor is a lower bound. This isn't the light of a transition within Co's own d or f shells, which wasn't calculated. The hole is taken from its band's edge, though by this method it first traps itself in this crystal, by perhaps 0.25 eV, which would lower the zero-phonon line by as much. In our tests of an earlier version of this method in GaN, emission peaks were 0.15 to 0.9 eV too low, or 4 to 26% of its gap.", "Where Co has a partly filled d or f shell, its levels are less sure, since r²SCAN misplaces such a shell.", "No formation energy is given at a charge of −1, where the spin that lay lowest in PBEsol had some of its charge in a band, so that the one that was kept may be an excited state.", "O₂ is taken as no richer than at 1000 K and 1 bar, and all else is at 0 K. With the Fermi level less than 1.88 eV above the valence-band top its energy is below zero, so it would form until it had pushed the Fermi level back.", "At a charge of +3, where it isn't stable, the last carriers may be the band's own, which only so small a cell holds near the defect. The size correction reaches 1.9 eV in the first supercell, so the energy at a charge of +3 is less sure. The level (+2/+1) lies inside r²SCAN's own valence band, and would leave the gap if it moved with that edge to HSE06's. HSE06 often makes so wide a gap too narrow, by a few tenths of an eV or, in the widest, by over 2 eV, so levels may lie further from one edge or both than is given, and one just inside the true gap may be missed. The edges' error also passes into the formation energies of charged states, and of those with a shallow or localised carrier.", "The chemical potentials rest on energies at 0 K in r²SCAN, by our DFT code, of the elements, the host and any competing phases, each relaxed within its symmetry and searched for lower magnetic states in small cells. Those phases were picked from lists of known and predicted crystals by earlier calculations and learned potentials' estimates, so one may have been missed. Unmeasured cells that seem to be only the host with a little of the guest weren't counted.", "The potentials depend on a compound of which our lists have no measured structure. If it isn't really so stable, the defect would usually cost less."], "on HSE06": ["Our DFT code then relaxed the perfect cell and twelve of the defect's structures in HSE06, on the same lattice. The perfect cell's atoms moved by up to 0.01 Å, which gained 0.02 eV, and the defect's structures were given the same moves beforehand. The valence-band top and the gap of 3.06 eV are HSE06's by our DFT code for the crystal's own cell, whose atoms were relaxed likewise, but on a k-mesh and with its symmetry kept. That widened the gap by 0.03 eV.", "At each structure's end our DFT code searched for a lower electronic state, with the net spin free. The atoms were held in that search, so it can miss a state that is lower only once they have moved. At a charge of −1 it found a state 2.62 eV lower, with a net moment of 4.0 μB, which isn't counted, since a carrier is in a band or a wide orbital there, which gains too much by exchange with itself in so small a cell.", "At a charge of +3 the defect was also relaxed from the structure and spin that it has in DD-RSH-CAM, which gave the state that counts, whose gain on relaxing is from there. At a charge of +2 the defect was also relaxed from the structure and spin that it has in DD-RSH-CAM, which gave no clearly lower state that it holds tightly.", "With r²SCAN, VASP also relaxed the states that are stable or nearly so in a larger supercell, of 175 atoms whose images lie 12.8 Å apart, and corrected them likewise. That changed their energies by −0.04 eV at +2, 0.00 eV at +1 and 0.00 eV at 0. One more state was run in that cell, but at a charge of +3, a carrier that was held in the first cell didn't stay localised there by our test, which can be too strict, so its energy is less sure. HSE06 wasn't run in that cell, and its energies at those charges are given the same changes. Any other charge takes the change of the nearest one that was repeated.", "As the Fermi level rises through the gap, the defect's charge goes from +2 to +1, then 0. (+2/+1) lies 0.16 eV above the valence-band top and 2.89 eV below the conduction-band bottom. (+1/0) lies 1.64 eV above the valence-band top and 1.42 eV below the conduction-band bottom. No negative state was found to be stable in the gap.", "Counting from the valence-band top, the study from r²SCAN's energies, in HSE06's gap of 3.03 eV on r²SCAN's structure, has (+2/+1) at 0.83 eV; (+1/0) at 1.97 eV.", "At a charge of +1, with four unpaired electrons and 79% of the atoms' spin on one Co, it has 4 O at 1.86 to 1.94 Å, where Zn had 4 O at 1.99 Å. At a charge of +2, with five unpaired electrons and 66% of the atoms' spin on one Co, it has 4 O at 1.82 Å, where Zn had 4 O at 1.99 Å. At a charge of 0, with three unpaired electrons and 90% of the atoms' spin on one Co, it has 5 O at 2.00 to 2.37 Å, where Zn had 5 O at 1.98 to 2.52 Å.", "The defect's own relaxation in HSE06 gained 0.06 eV at +3, 0.07 eV at +2, 0.02 eV at +1, 0.01 eV at 0 and 0.06 eV at −1.", "At a charge of 0 the defect can capture a hole from the valence-band top, which frees 1.64 eV. The atoms then move, by 1.5 amu^½ Å in mass-weighted distance, and give 1.00 eV to phonons, so the emission peaks at 0.64 eV. Of that relaxation, 0.34 eV is the correction for the cell's size, mostly for the ions' polarisation beyond it. The motion and its forces are only those within the cell. By the forces that set off that motion, the phonons' mean energy is 64 meV, and so the Huang–Rhys factor is 16. That makes the band 0.60 eV wide at half its height in the cold, and 0.65 eV at 300 K. The two states' parabolas cross 0.10 eV up, which is the classical barrier to capture without light. Any error in HSE06's gap passes into these energies. Stiff modes rule the phonons' mean energy, so the Huang–Rhys factor is a lower bound. This isn't the light of a transition within Co's own d or f shells, which wasn't calculated. By these energies so much of what the capture frees goes to phonons that it would hardly give light, so its peak and width are only for information. This hybrid's light, as it's calculated here, wasn't checked against measurement.", "Where Co has a partly filled d or f shell, its levels are less sure, since its starting structures and spins come from semilocal functionals, and a hybrid too can misplace such a shell. That near the valence-band top, and at so high a charge, (+2/+1) may not lie in the gap at all, given the error of the correction for the cell's size.", "HSE06 often makes so wide a gap too narrow, by a few tenths of an eV or, in the widest, by over 2 eV, so levels may lie further from one edge or both than is given, and one just inside the true gap may be missed.", "The search can miss holes that are trapped on separate anions, and the hybrid was given a further start for them only where its notes say so, on one choice of atoms. So a state with several holes may lie lower than any here, by some tenths of an eV or more, which would move or add levels on the valence band's side."], "on DD-RSH-CAM": ["Our DFT code then relaxed the perfect cell and ten of the defect's structures in DD-RSH-CAM, on the same lattice. The perfect cell's atoms moved by up to 0.02 Å, which gained 0.06 eV, and the defect's structures were given the same moves beforehand. The valence-band top and the gap of 4.49 eV are DD-RSH-CAM's by our DFT code for the crystal's own cell, whose atoms were relaxed likewise, but on a k-mesh and with its symmetry kept. That widened the gap by 0.06 eV. DD-RSH-CAM's share of exact exchange falls from 100% at short range to 24% at long range, which is the inverse of the crystal's electronic permittivity, and is half way between at 0.3 Å.", "At a charge of +3 the last holes include some on the host's atoms, up to 6.3 Å from the guest. Their level of 0.49 eV is hardly deeper, if at all, than that of a hole in the perfect crystal, which we estimate at 1.10 eV. So that charge isn't counted. Whether a charge more positive than +2 is stable isn't known.", "At each structure's end our DFT code searched for a lower electronic state, with the net spin free. The atoms were held in that search, so it can miss a state that is lower only once they have moved. At a charge of +2 the state that counts is that search's, with five unpaired electrons, and lies 1.35 eV below the state with one unpaired electron from which the search began, which is part of its gain on relaxing.", "With r²SCAN, VASP also relaxed the states that are stable or nearly so in a larger supercell, of 175 atoms whose images lie 12.8 Å apart, and corrected them likewise. That changed their energies by −0.04 eV at +2, 0.00 eV at +1 and 0.00 eV at 0. One more state was run in that cell, but at a charge of +3, a carrier that was held in the first cell didn't stay localised there by our test, which can be too strict, so its energy is less sure. DD-RSH-CAM wasn't run in that cell, and its energies at those charges are given the same changes. Any other charge takes the change of the nearest one that was repeated.", "As the Fermi level rises through the gap, the defect's charge seems to go from +3 to +2, then +1, then 0. (+3/+2) isn't settled, and came out 0.49 eV above the valence-band top and 4.00 eV below the conduction-band bottom. (+2/+1) lies 1.07 eV above the valence-band top and 3.42 eV below the conduction-band bottom. (+1/0) lies 2.63 eV above the valence-band top and 1.86 eV below the conduction-band bottom. No negative state was found to be stable in the gap.", "Counting from the valence-band top, the study from r²SCAN's energies, in HSE06's gap of 3.0 eV, has (+2/+1) at 0.83 eV; (+1/0) at 1.97 eV. That puts (+2/+1) 2.20 eV and (+1/0) 1.05 eV below HSE06's conduction-band bottom.", "At a charge of +1, with four unpaired electrons and 85% of the atoms' spin on one Co, it has 4 O at 1.86 to 1.94 Å, where Zn had 4 O at 2.00 Å. At a charge of +2, with five unpaired electrons and 68% of the atoms' spin on one Co, it has 4 O at 1.83 to 1.98 Å, where Zn had 4 O at 2.00 Å. At a charge of 0, with three unpaired electrons and 93% of the atoms' spin on one Co, it has 5 O at 2.01 to 2.38 Å, where Zn had 5 O at 1.99 to 2.52 Å. At a charge of +3, with four unpaired electrons and 60% of the atoms' spin on one Co, it has 4 O at 1.79 to 1.83 Å, where Zn had 4 O at 2.00 Å.", "In DD-RSH-CAM some of the charge is in a band at a charge of −1, so that state is left out.", "The defect's own relaxation in DD-RSH-CAM gained 1.18 eV at +3, 2.03 eV at +2, 0.03 eV at +1 and 0.01 eV at 0.", "At a charge of 0 the defect can capture a hole from the valence-band top, which frees 2.63 eV. The atoms then move, by 1.5 amu^½ Å in mass-weighted distance, and give 1.21 eV to phonons, so the emission peaks at 1.41 eV. Of that relaxation, 0.36 eV is the correction for the cell's size, mostly for the ions' polarisation beyond it. The motion and its forces are only those within the cell. By the forces that set off that motion, the phonons' mean energy is 67 meV, and so the Huang–Rhys factor is 18. That makes the band 0.67 eV wide at half its height in the cold, and 0.72 eV at 300 K. The two states' parabolas cross 0.41 eV up, which is the classical barrier to capture without light. Any error in DD-RSH-CAM's gap passes into these energies. Stiff modes rule the phonons' mean energy, so the Huang–Rhys factor is a lower bound. This isn't the light of a transition within Co's own d or f shells, which wasn't calculated. This hybrid's light, as it's calculated here, wasn't checked against measurement.", "Where Co has a partly filled d or f shell, its levels are less sure, since its starting structures and spins come from semilocal functionals, and a hybrid too can misplace such a shell.", "In our tests on oxides of Zn, Cd or main-group metals, DD-RSH-CAM's gap was usually wider than the measured one, in nine of them by 0.7 eV on average. So this gap may be too wide, and levels may lie nearer one edge or both than is given.", "The search can miss holes that are trapped on separate anions, and the hybrid was given a further start for them only where its notes say so, on one choice of atoms. So a state with several holes may lie lower than any here, by some tenths of an eV or more, which would move or add levels on the valence band's side."]}, "run_times": ["HSE06 single point, with a search for lower states, in our DFT code (63 atoms): 171 s on 8 vCPUs (AMD EPYC).", "HSE06 relaxation, with a search for lower states, in our DFT code (63 atoms): 124 s on 8 vCPUs (AMD EPYC).", "HSE06 band edges of the host in our DFT code (7 atoms): 11 s on 16 vCPUs (AMD EPYC).", "HSE06 relaxation of the host's own cell in our DFT code (7 atoms): 36 s on 8 vCPUs (AMD EPYC).", "HSE06 band edges of the host in our DFT code (7 atoms): 19 s on 8 vCPUs (AMD EPYC).", "HSE06 relaxation, with a search for lower states, in our DFT code, 10 runs (63 atoms): 21 to 58 s each on one H200.", "HSE06 relaxation, with a search for lower states, in our DFT code, 2 runs (63 atoms): 23 to 34 s each on one H100.", "DD-RSH-CAM single point, with a search for lower states, in our DFT code (63 atoms): 296 s on 8 vCPUs (AMD EPYC).", "DD-RSH-CAM relaxation, with a search for lower states, in our DFT code (63 atoms): 214 s on 8 vCPUs (AMD EPYC).", "DD-RSH-CAM band edges of the host in our DFT code (7 atoms): 19 s on 16 vCPUs (AMD EPYC).", "DD-RSH-CAM relaxation of the host's own cell in our DFT code (7 atoms): 60 s on 8 vCPUs (AMD EPYC).", "DD-RSH-CAM band edges of the host in our DFT code (7 atoms): 63 s on 8 vCPUs (Intel Xeon).", "DD-RSH-CAM relaxation, with a search for lower states, in our DFT code, 7 runs (63 atoms): 44 to 142 s each on one H200.", "DD-RSH-CAM relaxation, with a search for lower states, in our DFT code, 4 runs (63 atoms): 16 to 106 s each on one H100.", "HSE06 single point, with a search for lower states, in our DFT code (63 atoms): 24 s on one H200.", "DD-RSH-CAM single point, with a search for lower states, in our DFT code (63 atoms): 56 s on one H100.", "HSE06 single point of a reference in our DFT code, 2 runs (2 atoms): 28 to 372 s each on 8 vCPUs (AMD EPYC).", "r²SCAN single point, with a search for lower states, in our DFT code, 4 runs (63 atoms): 30 to 105 s each on 8 vCPUs (AMD EPYC).", "r²SCAN single point of a reference in our DFT code, 2 runs (2 atoms): 6 to 17 s each on 8 vCPUs (AMD EPYC)."]}